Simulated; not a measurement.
{"formula": "RbBaZn2F8", "space_group": "I-4", "property": "relaxed structure and formation energy", "method": {"name": "r²SCAN", "program": "dft", "known_error": "On oxides and halides in our tests, it missed measured formation enthalpies by 0.07 eV per atom and volumes by 1% on average. Its competing phases and elements may have used any of our builds. Put on one zero, their energies agreed within 0.13 meV per atom in nine of ten, but about one magnetic run in fifty ended in another state."}, "notes": ["A learned potential took the relaxation's first steps, and DFT finished it. No distortion of lower symmetry was looked for, except any that an order of spins or orbitals brings, so the crystal may be unstable against one.", "The hull is built from a list of measured and predicted phases of these elements, in the same method. Most of those were relaxed by a learned potential and then loosely by DFT, which in a few left the potential's cell as it was.", "The states at the Fermi level are averaged over about 0.1 eV.", "A label such as Zn1 counts that element's sites, in the structure's order.", "The formation energy is relative to bcc Rb, bcc Ba, hcp Zn and F₂ molecules.", "Our list of phases has no other structure of this formula, so none was compared.", "Without a U, r²SCAN can turn an insulating oxide or halide with moments into a metal.", "r²SCAN can give a metal moments that are too large, or that the real one lacks, and can choose the wrong order."], "caution": "Some of these results are doubtful; see the notes after them.", "values": {"formation_energy_eV_per_atom": -2.786, "energy_above_hull_meV_per_atom": 112, "cohesive_energy_eV_per_atom": 3.85, "band_gap_eV": 0.0, "states_at_fermi_level_per_eV_per_atom": 0.72, "unenhanced_sommerfeld_coefficient_mJ_per_K2_per_mol_of_atoms": 1.7, "density_g_per_cm3": 4.05, "volume_Å3_per_atom": 17.29, "magnetic_order": "ferromagnetic", "kind_of_order_is_decided_in_this_method": false, "net_moment_μB_per_formula_unit": 1.0, "dimensions_of_bonding": 3, "is_polar": false, "nearest_neighbours_Å": {"Zn–F": 1.85, "Ba–F": 2.66, "Rb–F": 2.8}, "neighbours": {"Rb": "8 F (4 at 2.80 and 4 at 2.83 Å) [RbF₈ triangular dodecahedron]", "Ba": "8 F (4 at 2.66 and 4 at 2.67 Å) [BaF₈ triangular dodecahedron]", "Zn1": "4 F at 1.87 Å [ZnF₄ tetrahedron, angles 105 to 119°]", "Zn2": "4 F at 1.85 Å [ZnF₄, with angles of 101 and 129°]", "F1": "1 Zn at 1.87 Å, 1 Ba at 2.67 Å and 1 Rb at 2.80 Å", "F2": "1 Zn at 1.85 Å, 1 Ba at 2.66 Å and 1 Rb at 2.83 Å"}, "lowest_mixture_of_other_formulas": [{"formula": "Ba2Zn2F9", "space_group": "Pnma", "share_of_atoms": 0.542, "formation_energy_eV_per_atom": -3.174, "structure_is_by_analogy": true}, {"formula": "RbZn2F6", "space_group": "Pnma", "share_of_atoms": 0.188, "formation_energy_eV_per_atom": -2.456, "structure_is_by_analogy": true}, {"formula": "Rb2ZnF5", "space_group": "P4/mmm", "share_of_atoms": 0.167, "formation_energy_eV_per_atom": -2.545, "structure_is_from": "Alexandria"}, {"formula": "RbZnF3", "space_group": "Pm-3m", "share_of_atoms": 0.104, "formation_energy_eV_per_atom": -2.817, "structure_is_by_analogy": true}], "energy_above_that_mixture_meV_per_atom": 112}, "structure": {"cell": {"a": 5.841, "c": 12.16}, "sites": [["Rb", "2a", 0, 0, 0], ["Ba", "2c", 0, 0.5, 0.25], ["Zn", "2b", 0, 0, 0.5], ["Zn", "2d", 0, 0.5, 0.75], ["F", "8g", 0.1272, 0.2453, 0.422], ["F", "8g", 0.1508, 0.7431, 0.816]], "relaxed_in": "r²SCAN", "before_relaxation": {"source": "a calculated one from the Alexandria database", "space_group": "I-4", "cell": {"a": 5.924, "c": 12.509}, "sites": [["Rb", "2a", 0, 0, 0], ["Ba", "2c", 0, 0.5, 0.25], ["Zn", "2b", 0, 0, 0.5], ["Zn", "2d", 0, 0.5, 0.75], ["F", "8g", 0.1249, 0.2463, 0.4212], ["F", "8g", 0.1516, 0.7443, 0.8165]]}}, "notes_on_the_results": {"notes": ["Through its 8 F, Ba shares corners with 8 Zn. Through its 4 F, each Zn shares corners with 4 Ba. That count leaves out Rb.", "The magnetic order is undecided, since the lowest states are too close to rank with confidence.", "The Zn ions lie on a symmetry axis and, by a rough count from the net moment, may have their d level partly filled. Uniform strains that split it led to no clearly lower state, but no run started from a Jahn–Teller distortion that alternates from ion to ion. So r²SCAN could have missed a gap that needs such a distortion, or an order of the orbitals or charges.", "Its Fermi level lies about 0.1 eV below a gap of about 5.9 eV, with 1 hole between them for every 12 atoms."]}, "run_times": {"relaxation_and_ground_state": ["The learned potential PET-MAD, first guess at the structure, which DFT may not use (12 atoms): 19 s on 4 vCPUs (AMD EPYC).", "r²SCAN single point, 4 runs (12 atoms): from 18 s (128 k-points, light settings) to 30 s (128 k-points, spin-polarised, light settings) on 4 vCPUs (Intel Xeon), summing to 1.7 min.", "r²SCAN single point, 11 runs (spin-polarised): from 11 s (24 atoms, 64 k-points, light settings) to 9.1 min (48 atoms, 144 k-points) on 16 vCPUs (Intel Xeon), summing to 17 min.", "r²SCAN relaxation (12 atoms, 200 k-points, spin-polarised, 8 steps): 44 s on 16 vCPUs (Intel Xeon).", "r²SCAN single point with band energies, 2 runs (12 atoms, 576 k-points, spin-polarised): 51 s (bands at 150 k-points) and 51 s (bands at 3 k-points) on 16 vCPUs (Intel Xeon).", "Together these used 5.2 vCPU-hours."]}}